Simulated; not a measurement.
{"formula": "KPbBiSe3", "space_group": "P2_1/m", "property": "refractive index and optical absorption", "method": {"name": "r²SCAN+rVV10 by independent particles, moved to HSE06's gap, without excitons, local fields, phonons or spin–orbit coupling", "program": "dft", "known_error": "In our tests on 54 crystals with direct gaps over 1.2 eV, it missed the refractive index measured below the gap by 3% on average, while Abbe numbers were about a quarter too high, and absorption near the edge was often only half the measured."}, "notes": ["If p, d or f levels of Pb and Bi form a band edge, spin–orbit coupling mixes them, which can brighten a weak or forbidden transition, though not one that parity forbids, and can shrink the spread between polarisations.", "The onsets share the error of HSE06's gap. In our tests on 56 compounds of Tl, Pb or Bi, HSE06 without spin–orbit coupling missed the measured gap by 0.5 eV on average, and was usually too wide.", "Coordinates of k are in the reciprocal axes of the conventional cell.", "The remaining notes are on the crystal's structure and ground state.", "The ground state's two gaps alone don't show whether spin–orbit coupling has inverted the bands.", "Without spin–orbit coupling, the gap in r²SCAN+rVV10 of a compound of Pb, Bi or Po can be far wider than the real one, as it is in PbTe and Bi₂Te₃.", "With spin–orbit coupling a gap in r²SCAN+rVV10 is usually too narrow, unless the bands are inverted, so it needn't be nearer the real one than the gap without."], "caution": "Some of these results are doubtful; see the notes after them.", "values": {"refractive_index_at_long_wavelengths": 3.27, "electronic_permittivity": 10.7, "refractive_index_at_589_nm": 4.18, "refractive_index_at_589_nm_by_polarisation": {"at 31° from a": 3.76, "along b": 4.35, "at 34° from c": 4.39}, "birefringence_at_long_wavelengths": 0.204, "birefringence_at_589_nm": 0.625, "abbe_number": null, "onset_of_direct_absorption_at_1_per_μm_eV": 1.82, "onset_above_band_gap_eV": 0.36, "onset_of_direct_absorption_at_10_per_μm_eV": 2.26, "direct_absorption_at_589_nm_per_μm": 3.4, "efficiency_of_an_ideal_solar_cell_0.5_μm_thick_by_direct_absorption_percent": 20.3}, "structure": {"cell": {"a": 7.968, "b": 4.275, "c": 10.51, "beta": 92.93}, "sites": [["K", "2e", 0.0828, 0.25, 0.1685], ["Pb", "2e", 0.7491, 0.25, 0.4943], ["Bi", "2e", 0.4171, 0.25, 0.8331], ["Se", "2e", 0.113, 0.25, 0.6605], ["Se", "2e", 0.4417, 0.25, 0.326], ["Se", "2e", 0.7193, 0.25, 0.0082]], "relaxed_in": "r²SCAN+rVV10", "starting_structure": "a calculated one from the Alexandria database"}, "ground_state": {"method": "r²SCAN+rVV10", "program": "dft", "energy_above_hull_meV_per_atom": 8, "magnetic_order": "none"}, "notes_on_the_results": {"notes": ["Every transition is moved up by 0.25 eV, which makes the least direct gap 1.72 eV, as in HSE06. The band gap in HSE06 is 1.46 eV, and without phonons nothing is absorbed between the two.", "The transition across r²SCAN+rVV10's least direct gap, at a point near k = (0.14, 0, 0.31), is weak: its Kane energy 2|p|²/m is 0.65 eV, as a mean over polarisations. The first transition at that point whose mean Kane energy is 1 eV or more lies 0.69 eV higher.", "Some polarisation reaches 1 per μm at 1.74 eV, and at 1.99 eV all of them do, a spread of 0.25 eV. The first polarisation lies at 23° from a and the last along b, 90° apart.", "Up to 9 eV, the mean ε₂, smoothed by 0.1 eV, has a peak of 22 at 3.5 eV.", "Light of 589 nm lies above the direct gap, so the index there is the real part of a complex one, which we haven't tested and which can change fast with the wavelength. The mean index rises by 0.7696 from 656 to 486 nm, for an Abbe number of 4.1, which doesn't count, since the crystal absorbs at or near those wavelengths.", "Sunlight (AM1.5G) offers 30.5 mA/cm² above the band gap of 1.46 eV, of which a film 500 nm thick on a mirror, with no reflection at its front, absorbs 19.2 by direct transitions. With only the radiative loss of a perfect absorber with that gap, a film's efficiency would be 20.3%.", "Spin–orbit coupling, which is left out, narrows the least direct gap by 0.62 eV, and may move the onsets by as much. The absorption at 589 nm could then be much stronger. A solar cell's efficiency could be far from this one."]}, "run_times": {"this_property": ["HSE06 single point with band energies (12 atoms, 48 k-points, bands at 6 k-points): 62 s on 16 vCPUs (Intel Xeon).", "r²SCAN+rVV10 single point with independent-particle optics (12 atoms, 48 k-points, 24-point k-mesh for the optics, 149 bands, k·p interpolation between the k-points): 35 s on 4 vCPUs (AMD EPYC).", "r²SCAN+rVV10 single point with independent-particle optics (12 atoms, 48 k-points, 1 k-point for the optics, 20 empty bands): 19 s on 4 vCPUs (AMD EPYC).", "Together these used 20 vCPU-minutes."]}}